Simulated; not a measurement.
{"series": "Core levels after adsorption of the methylaluminium chlorides on α-cristobalite SiO₂(101) with 4.9 single silanols per nm²", "what_changes": "the number of Cl", "about": "These values are gathered from the members' own records, and the series may have further members that aren't given here. A pair of members is compared in the methods that have both. The methods disagree on it if two put it in opposite orders, each by more than any stated margin, and it's otherwise too close to tell if one is within that margin. Signs are counted likewise. A percentage is null where the mean size is within the margin. Agreement between methods doesn't show that they're right.", "quantities": [{"quantity": "Al 2p3/2 binding energy from the clean face's vacuum level, in eV", "methods_and_checks": ["Plane-wave PAW DFT in VASP 6.6.1, as the difference of total energies with and without a core hole, corrected on a surface for the hole's periodic images. Each functional takes the same structure, which r²SCAN+rVV10 in our DFT code relaxed, mostly from a learned potential's proposal. Each element's binding energies are tied to one measured line, so the functionals' agreement on their size shows little, and it's their changes between members that test them. The runs have a frozen core, and on our test molecules r²SCAN's 2p shifts of Al, Si, P and S were on average 6 to 7% larger than all-electron PySCF's, by up to 0.6 eV, and some metals' were off by as large a share or more. A small shift whose initial- and final-state parts nearly cancel can be off by a larger one. A member with unlike atoms of an element gives the sort that its note names. Unless the quantity names an element, that atom can be of another element from one member to the next, as the one that binds comes first. Outside metals each face has its own zero, its vacuum level, so a change of binding energy between faces includes that of their potentials, and spectra wouldn't show it as it stands. Members can differ in their site and coverage, and their own records have the known errors."], "members": [{"member": "AlMe3", "note": "2p3/2 of Al in AlMe3, bonded to 3 C, and to O of the surface; its sort is unchecked against measurements", "r²SCAN": 78.02, "HSE06": 77.95, "PBEsol": 77.95}, {"member": "AlMe2Cl", "note": "2p3/2 of Al in AlMe2Cl, bonded to 2 C and Cl, and to O of the surface; its sort is unchecked against measurements", "r²SCAN": 79.24, "HSE06": 79.2, "PBEsol": 79.12}, {"member": "AlMeCl2", "note": "2p3/2 of Al in AlMeCl2, bonded to C and 2 Cl, and to O of the surface; its sort is unchecked against measurements", "r²SCAN": 80.23, "HSE06": 80.19, "PBEsol": 80.03}, {"member": "AlCl3", "note": "2p3/2 of Al in AlCl3, bonded to 3 Cl, and to O of the surface; its sort is unchecked against measurements", "r²SCAN": 81.06, "HSE06": 81.03, "PBEsol": 80.79}], "agreement": {"margin": 0.1, "all methods": {"on_each_member's_sign": {"agree": 4, "disagree": 0}, "on_each_pair's_order": {"agree": 6, "disagree": 0}}, "HSE06 against r²SCAN": {"on_each_member's_sign": {"agree": 4, "disagree": 0}, "on_each_pair's_order": {"agree": 6, "disagree": 0}, "mean_difference": -0.045, "mean_absolute_difference_as_percent_of_the_mean_size": 0.1, "mean_absolute_difference_in_changes_between_members_as_percent_of_their_mean_size": 1.2}, "PBEsol against r²SCAN": {"on_each_member's_sign": {"agree": 4, "disagree": 0}, "on_each_pair's_order": {"agree": 6, "disagree": 0}, "mean_difference": -0.165, "mean_absolute_difference_as_percent_of_the_mean_size": 0.2, "mean_absolute_difference_in_changes_between_members_as_percent_of_their_mean_size": 6.7}}}, {"quantity": "shift of the named atom's line from the free molecule's, in eV", "methods_and_checks": ["Plane-wave PAW DFT in VASP 6.6.1, as the difference of total energies with and without a core hole, corrected on a surface for the hole's periodic images. Each functional takes the same structure, which r²SCAN+rVV10 in our DFT code relaxed, mostly from a learned potential's proposal. Each element's binding energies are tied to one measured line, so the functionals' agreement on their size shows little, and it's their changes between members that test them. The runs have a frozen core, and on our test molecules r²SCAN's 2p shifts of Al, Si, P and S were on average 6 to 7% larger than all-electron PySCF's, by up to 0.6 eV, and some metals' were off by as large a share or more. A small shift whose initial- and final-state parts nearly cancel can be off by a larger one. A member with unlike atoms of an element gives the sort that its note names. Unless the quantity names an element, that atom can be of another element from one member to the next, as the one that binds comes first. Outside metals each face has its own zero, its vacuum level, so a change of binding energy between faces includes that of their potentials, and spectra wouldn't show it as it stands. Members can differ in their site and coverage, and their own records have the known errors."], "members": [{"member": "AlMe3", "note": "2p3/2 of Al in AlMe3, bonded to 3 C, and to O of the surface; counted from free AlMe3's Al bonded to 3 C; its sort is unchecked against measurements", "r²SCAN": -1.32, "HSE06": -1.35, "PBEsol": -1.37}, {"member": "AlMe2Cl", "note": "2p3/2 of Al in AlMe2Cl, bonded to 2 C and Cl, and to O of the surface; counted from free AlMe2Cl's Al bonded to 2 C and Cl; its sort is unchecked against measurements", "r²SCAN": -1.21, "HSE06": -1.24, "PBEsol": -1.25}, {"member": "AlMeCl2", "note": "2p3/2 of Al in AlMeCl2, bonded to C and 2 Cl, and to O of the surface; counted from free AlMeCl2's Al bonded to C and 2 Cl; its sort is unchecked against measurements", "r²SCAN": -1.32, "HSE06": -1.35, "PBEsol": -1.35}, {"member": "AlCl3", "note": "2p3/2 of Al in AlCl3, bonded to 3 Cl, and to O of the surface; counted from free AlCl3's Al bonded to 3 Cl; its sort is unchecked against measurements", "r²SCAN": -1.58, "HSE06": -1.61, "PBEsol": -1.62}], "agreement": {"margin": 0.1, "all methods": {"on_each_member's_sign": {"agree": 4, "disagree": 0}, "on_each_pair's_order": {"agree": 4, "disagree": 0, "too_close_to_tell": 2}}, "HSE06 against r²SCAN": {"on_each_member's_sign": {"agree": 4, "disagree": 0}, "on_each_pair's_order": {"agree": 5, "disagree": 0, "too_close_to_tell": 1}, "mean_difference": -0.03, "mean_absolute_difference_as_percent_of_the_mean_size": 2.2, "mean_absolute_difference_in_changes_between_members_as_percent_of_their_mean_size": 0.0}, "PBEsol against r²SCAN": {"on_each_member's_sign": {"agree": 4, "disagree": 0}, "on_each_pair's_order": {"agree": 4, "disagree": 0, "too_close_to_tell": 2}, "mean_difference": -0.04, "mean_absolute_difference_as_percent_of_the_mean_size": 2.9, "mean_absolute_difference_in_changes_between_members_as_percent_of_their_mean_size": 5.4}}}, {"quantity": "C 1s binding energy from the clean face's vacuum level, in eV", "methods_and_checks": ["Plane-wave PAW DFT in VASP 6.6.1, as the difference of total energies with and without a core hole, corrected on a surface for the hole's periodic images. Each functional takes the same structure, which r²SCAN+rVV10 in our DFT code relaxed, mostly from a learned potential's proposal. Each element's binding energies are tied to one measured line, so the functionals' agreement on their size shows little, and it's their changes between members that test them. The runs have a frozen core, and on our test molecules r²SCAN's 2p shifts of Al, Si, P and S were on average 6 to 7% larger than all-electron PySCF's, by up to 0.6 eV, and some metals' were off by as large a share or more. A small shift whose initial- and final-state parts nearly cancel can be off by a larger one. A member with unlike atoms of an element gives the sort that its note names. Unless the quantity names an element, that atom can be of another element from one member to the next, as the one that binds comes first. Outside metals each face has its own zero, its vacuum level, so a change of binding energy between faces includes that of their potentials, and spectra wouldn't show it as it stands. Members can differ in their site and coverage, and their own records have the known errors."], "members": [{"member": "AlMe3", "note": "1s of C in AlMe3, bonded to 3 H and Al; the mean of 1 at 288.40 and 2 at 288.54 in r²SCAN; its sort is unchecked against measurements", "r²SCAN": 288.49, "HSE06": 288.51, "PBEsol": 288.57}, {"member": "AlMe2Cl", "note": "1s of C in AlMe2Cl, bonded to 3 H and Al; the mean of 1 at 288.76 and 1 at 289.00 in r²SCAN; its sort is unchecked against measurements", "r²SCAN": 288.88, "HSE06": 288.92, "PBEsol": 288.97}, {"member": "AlMeCl2", "note": "1s of C in AlMeCl2, bonded to 3 H and Al; its sort is unchecked against measurements", "r²SCAN": 289.0, "HSE06": 289.05, "PBEsol": 289.1}], "agreement": {"margin": 0.1, "all methods": {"on_each_member's_sign": {"agree": 3, "disagree": 0}, "on_each_pair's_order": {"agree": 3, "disagree": 0}}, "HSE06 against r²SCAN": {"on_each_member's_sign": {"agree": 3, "disagree": 0}, "on_each_pair's_order": {"agree": 3, "disagree": 0}, "mean_difference": 0.0367, "mean_absolute_difference_as_percent_of_the_mean_size": 0.0, "mean_absolute_difference_in_changes_between_members_as_percent_of_their_mean_size": 5.9}, "PBEsol against r²SCAN": {"on_each_member's_sign": {"agree": 3, "disagree": 0}, "on_each_pair's_order": {"agree": 3, "disagree": 0}, "mean_difference": 0.09, "mean_absolute_difference_as_percent_of_the_mean_size": 0.0, "mean_absolute_difference_in_changes_between_members_as_percent_of_their_mean_size": 3.9}}}, {"quantity": "shift from the substrate's own line, of a surface atom that the species has changed, in eV", "methods_and_checks": ["Plane-wave PAW DFT in VASP 6.6.1, as the difference of total energies with and without a core hole, corrected on a surface for the hole's periodic images. Each functional takes the same structure, which r²SCAN+rVV10 in our DFT code relaxed, mostly from a learned potential's proposal. Each element's binding energies are tied to one measured line, so the functionals' agreement on their size shows little, and it's their changes between members that test them. The runs have a frozen core, and on our test molecules r²SCAN's 2p shifts of Al, Si, P and S were on average 6 to 7% larger than all-electron PySCF's, by up to 0.6 eV, and some metals' were off by as large a share or more. A small shift whose initial- and final-state parts nearly cancel can be off by a larger one. A member with unlike atoms of an element gives the sort that its note names. Unless the quantity names an element, that atom can be of another element from one member to the next, as the one that binds comes first. Outside metals each face has its own zero, its vacuum level, so a change of binding energy between faces includes that of their potentials, and spectra wouldn't show it as it stands. Members can differ in their site and coverage, and their own records have the known errors."], "members": [{"member": "AlMe3", "note": "1s of surface O bonded to H and Si, and to Al of the species; its sort is unchecked against measurements", "r²SCAN": 1.52, "HSE06": 1.51, "PBEsol": 1.45}, {"member": "AlMe2Cl", "note": "1s of surface O bonded to H and Si, and to Al of the species; its sort is unchecked against measurements", "r²SCAN": 1.65, "HSE06": 1.65, "PBEsol": 1.56}, {"member": "AlMeCl2", "note": "1s of surface O bonded to H and Si, and to Al of the species; its sort is unchecked against measurements", "r²SCAN": 1.89, "HSE06": 1.9, "PBEsol": 1.79}, {"member": "AlCl3", "note": "1s of surface O bonded to H and Si, and to Al of the species; its sort is unchecked against measurements", "r²SCAN": 2.04, "HSE06": 2.06, "PBEsol": 1.94}], "agreement": {"margin": 0.1, "all methods": {"on_each_member's_sign": {"agree": 4, "disagree": 0}, "on_each_pair's_order": {"agree": 6, "disagree": 0}}, "HSE06 against r²SCAN": {"on_each_member's_sign": {"agree": 4, "disagree": 0}, "on_each_pair's_order": {"agree": 6, "disagree": 0}, "mean_difference": 0.005, "mean_absolute_difference_as_percent_of_the_mean_size": 0.6, "mean_absolute_difference_in_changes_between_members_as_percent_of_their_mean_size": 5.6}, "PBEsol against r²SCAN": {"on_each_member's_sign": {"agree": 4, "disagree": 0}, "on_each_pair's_order": {"agree": 6, "disagree": 0}, "mean_difference": -0.09, "mean_absolute_difference_as_percent_of_the_mean_size": 5.1, "mean_absolute_difference_in_changes_between_members_as_percent_of_their_mean_size": 5.6}}}, {"quantity": "Cl 2p3/2 binding energy from the clean face's vacuum level, in eV", "methods_and_checks": ["Plane-wave PAW DFT in VASP 6.6.1, as the difference of total energies with and without a core hole, corrected on a surface for the hole's periodic images. Each functional takes the same structure, which r²SCAN+rVV10 in our DFT code relaxed, mostly from a learned potential's proposal. Each element's binding energies are tied to one measured line, so the functionals' agreement on their size shows little, and it's their changes between members that test them. The runs have a frozen core, and on our test molecules r²SCAN's 2p shifts of Al, Si, P and S were on average 6 to 7% larger than all-electron PySCF's, by up to 0.6 eV, and some metals' were off by as large a share or more. A small shift whose initial- and final-state parts nearly cancel can be off by a larger one. A member with unlike atoms of an element gives the sort that its note names. Unless the quantity names an element, that atom can be of another element from one member to the next, as the one that binds comes first. Outside metals each face has its own zero, its vacuum level, so a change of binding energy between faces includes that of their potentials, and spectra wouldn't show it as it stands. Members can differ in their site and coverage, and their own records have the known errors."], "members": [{"member": "AlMe2Cl", "note": "2p3/2 of Cl in AlMe2Cl, bonded to Al; its sort is unchecked against measurements", "r²SCAN": 204.63, "HSE06": 204.6, "PBEsol": 204.65}, {"member": "AlMeCl2", "note": "2p3/2 of Cl in AlMeCl2, bonded to Al; its sort is unchecked against measurements", "r²SCAN": 204.81, "HSE06": 204.78, "PBEsol": 204.8}, {"member": "AlCl3", "note": "2p3/2 of Cl in AlCl3, bonded to Al; the mean of 1 at 204.75 and 2 at 205.03 in r²SCAN; its sort is unchecked against measurements", "r²SCAN": 204.94, "HSE06": 204.92, "PBEsol": 204.94}], "agreement": {"margin": 0.1, "all methods": {"on_each_member's_sign": {"agree": 3, "disagree": 0}, "on_each_pair's_order": {"agree": 3, "disagree": 0}}, "HSE06 against r²SCAN": {"on_each_member's_sign": {"agree": 3, "disagree": 0}, "on_each_pair's_order": {"agree": 3, "disagree": 0}, "mean_difference": -0.0267, "mean_absolute_difference_as_percent_of_the_mean_size": 0.0, "mean_absolute_difference_in_changes_between_members_as_percent_of_their_mean_size": 3.2}, "PBEsol against r²SCAN": {"on_each_member's_sign": {"agree": 3, "disagree": 0}, "on_each_pair's_order": {"agree": 3, "disagree": 0}, "mean_difference": 0.00333, "mean_absolute_difference_as_percent_of_the_mean_size": 0.0, "mean_absolute_difference_in_changes_between_members_as_percent_of_their_mean_size": 9.7}}}]}